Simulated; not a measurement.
{"formula": "MgTiIr2", "space_group": "Fm-3m", "property": "electronic permittivity and Born charges", "method": {"name": "HSE06 perturbation theory, with the ions held, on the structure from r²SCAN", "program": "dft", "known_error": "In our tests of HSE06 on 19 crystals without moments, the electronic permittivity was typically 2% from the measured one, and at worst 35% too low."}, "notes": ["The indices and the reflectance, at normal incidence, hold well below the gap and above the vibrations, and the polarisability is by Clausius and Mossotti's relation.", "The structure's stability wasn't tested in HSE06.", "The remaining notes are on the crystal's structure and ground state.", "In an intermetallic compound, boride, carbide or silicide of a transition metal, the gap in r²SCAN can be too wide as well as too narrow.", "With spin–orbit coupling a gap in r²SCAN is usually too narrow, so it needn't be nearer the real one than the gap without."], "caution": "Some of these results are doubtful; see the notes after them.", "values": {"electronic_permittivity": 46.0, "refractive_index": 6.78, "principal_refractive_indices": [6.782, 6.782, 6.782], "birefringence": 0.0, "reflectance_below_the_gap": 0.552, "electronic_polarisability_Å3_per_formula_unit": 13.0, "electronic_permittivity_tensor": [[46.0, 0, 0], [0, 46.0, 0], [0, 0, 46.0]], "born_charges_e": [{"site": "Mg", "mean": 1.9}, {"site": "Ti", "mean": 5.64}, {"site": "Ir", "mean": -3.77}]}, "structure": {"cell": {"a": 6.153}, "sites": [["Mg", "4a", 0, 0, 0], ["Ti", "4b", 0.5, 0.5, 0.5], ["Ir", "8c", 0.25, 0.25, 0.25]], "relaxed_in": "r²SCAN", "starting_structure": "a calculated one from the Open Quantum Materials Database"}, "ground_state": {"method": "r²SCAN", "program": "dft", "energy_above_hull_meV_per_atom": 0, "magnetic_order": "none"}, "notes_on_the_results": {"notes": ["The DFT code puts the error of ε∞ from its k-points at 0.84, or 1.8% of its mean, which is within the 5% that we allow.", "Where the gap without exact exchange is narrow or closed, as it is here, HSE06's electronic permittivity can be far off.", "Spin–orbit coupling closes the gap in r²SCAN, so these values, which leave it out, may be far off."]}, "run_times": {"this_property": ["HSE06 single point (4 atoms, 5×5×5 k-mesh): 7 s on 16 vCPUs (AMD EPYC).", "HSE06 DFPT permittivity and Born charges with their ground state (4 atoms, 5×5×5 k-mesh, 16×16×16 non-uniform k-mesh for the field's response in a reduced basis, 3×3×3 k-mesh for the exact exchange in that response): 4.0 min on 16 vCPUs (AMD EPYC).", "Together these used 67 vCPU-minutes."]}}